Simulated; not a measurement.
{"formula": "CuCrHfS4", "space_group": "Cm", "property": "lattice thermal conductivity", "of": {"temperature_K": 600}, "method": {"name": "the phonons' Boltzmann equation with three-phonon, four-phonon and isotope scattering but none by spins, and wave-like tunnelling between branches, on forces from r²SCAN", "program": "The DFT code, phono3py 4.13 and FourPhonon 1.3, with our own scripts for the force constants", "known_error": "In our test of r²SCAN near 300 K on 7 crystals with such strongly damped phonons, it was typically a factor of 1.4 from the measured value, and mostly too low. None of those was a metal or a magnet, or held hydrogen."}, "notes": ["The crystal is taken as perfectly ordered, and any mixing of its elements on one kind of site, as in a solid solution, would usually lower the conductivity, and greatly if their masses differ widely.", "The conductivity is a mean over directions, for the perfect lattice as it is at 0 K, whether or not that survives to this temperature.", "The force constants were fitted to the forces in 100 randomly displaced supercells, with Born charges found by perturbation theory with PBEsol+U, on the crystal as relaxed in that, with a U of 2.8 eV on Cr.", "The forces are those of the antiferromagnetic state that was calculated, at 0 K. Heat that the spins carry is left out, and so is their scattering of phonons. That scattering would lower the lattice's part, above all where the spins are disordered. In our test at 300 K, MnF₂, MnO and MnTe, and NiO and Fe₂O₃ with a U, came out at 0.7 to 1.4 times their measured conductivities, but Cr₂O₃ at 3.4 times.", "The strongest bonds set the cubic forces' share, which says little of a loosely held atom.", "The carriers' medians are weighted by the heat that each mode carries, and that of the free path needn't be the product of the other two. These medians follow whichever modes still carry the heat, so more scattering can raise them.", "The carriers' speed along a direction is only its part that way, and the figures that name no direction are of the mean.", "Branches are counted from the lowest at each wavevector.", "The phonons' mesh has 1,530 wavevectors, and a listed mode's share of the heat is that of all its equivalent wavevectors together. The modes nearest Γ also stand for the longer waves that the mesh misses, so their shares, and those of the lowest frequencies, depend on the mesh. The four-phonon rates are sampled at random, so the lifetime and share of a mode that is scattered mostly that way can be far off.", "Tunnelling between branches is in the conductivity, and is left out of the shares of the heat and of the medians.", "The heat capacity and the diffusivity too are the vibrations' alone.", "Wavevectors q are in the reciprocal axes of the conventional cell.", "The values leave out spin–orbit coupling.", "The remaining notes are on the crystal's structure and ground state.", "r²SCAN can choose the wrong magnetic order, or give one to a crystal that really has none."], "caution": "Some of these results are doubtful; see the notes after them.", "structure": {"cell": {"a": 12.552, "b": 3.58, "c": 6.156, "beta": 98.79}, "sites": [["Cu", "2a", 0, 0, 0], ["Cr", "2a", 0.2176, 0, 0.0652], ["Hf", "2a", 0.712, 0, 0.5598], ["S", "2a", 0.0974, 0, 0.7065], ["S", "2a", 0.3253, 0, 0.4252], ["S", "2a", 0.5968, 0, 0.1838], ["S", "2a", 0.8229, 0, 0.9456]], "relaxed_in": "r²SCAN", "starting_structure": "a calculated one from the Alexandria database"}, "values": {"conductivity_W_per_m_K": 2.0, "conductivity_by_axis_W_per_m_K": {"a": 1.3, "b": 2.7, "c": 2.0}, "isotopically_pure_conductivity_W_per_m_K": 2.0, "conductivity_in_100_nm_grains_W_per_m_K": 1.4, "conductivity_by_axis_within_one_100_nm_grain_W_per_m_K": {"a": 0.8, "b": 2.1, "c": 1.3}, "frequency_below_which_heat_is_carried_in_100_nm_grains_cm-1": {"50%": 43, "90%": 140}, "percent_of_heat_by_the_lowest_three_branches_in_100_nm_grains": 77, "lattice_thermal_diffusivity_mm2_per_s": 0.97, "isochoric_heat_capacity_MJ_per_m3_K": 2.06, "heat_carriers": {"median_free_path_nm": 37, "median_speed_km_per_s": 2.5, "median_lifetime_ps": 12, "percent_of_heat_capacity_that_carries_half_the_heat": 0.38}, "heat_carriers_along_the_best_direction": {"median_speed_km_per_s": 2.0, "median_lifetime_ps": 8.2, "percent_of_heat_capacity_that_carries_half_the_heat": 0.52}, "heat_carriers_along_the_worst_direction": {"median_speed_km_per_s": 1.7, "median_lifetime_ps": 26, "percent_of_heat_capacity_that_carries_half_the_heat": 0.08}, "frequency_below_which_heat_is_carried_cm-1": {"50%": 35, "90%": 120}, "percent_of_heat_by_frequency_cm-1": {"0 to 20": 17, "20 to 40": 41, "40 to 60": 21, "60 to 80": 7, "80 to 100": 2, "100 to 120": 3, "120 to 140": 3, "140 to 160": 1, "160 to 180": 1, "over 180": 5}, "percent_of_heat_by_branch": {"1": 30, "2": 30, "3": 25, "4": 3, "5": 3, "6": 2, "7 to 21": 9}, "modes_that_carry_the_most_heat": [{"branch": 3, "at": "q = (0, 0, 1/9)", "equivalent_wavevectors": 2, "frequency_cm-1": 30, "speed_km_per_s": 4.8, "lifetime_ps": 38, "percent_of_heat": 3.9}, {"branch": 1, "at": "q = (1/5, 1/17, 0)", "equivalent_wavevectors": 4, "frequency_cm-1": 19, "speed_km_per_s": 2.7, "lifetime_ps": 51, "percent_of_heat": 2.5}, {"branch": 2, "at": "q = (0, 0, 1/9)", "equivalent_wavevectors": 2, "frequency_cm-1": 18, "speed_km_per_s": 2.8, "lifetime_ps": 68, "percent_of_heat": 2.4}, {"branch": 3, "at": "q = (1/5, 0, −1/9)", "equivalent_wavevectors": 2, "frequency_cm-1": 33, "speed_km_per_s": 4.3, "lifetime_ps": 31, "percent_of_heat": 2.3}, {"branch": 3, "at": "q = (0, 1/17, 0)", "equivalent_wavevectors": 2, "frequency_cm-1": 29, "speed_km_per_s": 5.1, "lifetime_ps": 22, "percent_of_heat": 2.3}, {"branch": 2, "at": "q = (1/5, 1/17, 0)", "equivalent_wavevectors": 4, "frequency_cm-1": 22, "speed_km_per_s": 2.8, "lifetime_ps": 42, "percent_of_heat": 2.3}, {"branch": 3, "at": "q = (0, 1/17, 1/9)", "equivalent_wavevectors": 4, "frequency_cm-1": 41, "speed_km_per_s": 4.6, "lifetime_ps": 13, "percent_of_heat": 2.0}, {"branch": 3, "at": "q = (1/5, 0, 0)", "equivalent_wavevectors": 2, "frequency_cm-1": 25, "speed_km_per_s": 4.4, "lifetime_ps": 26, "percent_of_heat": 1.9}], "heat_capacity_weighted_anharmonic_linewidth_percent_of_frequency": 7.0, "cubic_forces_at_classical_thermal_displacements_percent_of_harmonic": 27, "four_phonon_percent_of_heat_carrying_phonons_scattering": 18, "tunnelling_percent_of_conductivity": 10}, "ground_state": {"method": "r²SCAN", "program": "dft", "energy_above_hull_meV_per_atom": 53, "magnetic_order": "antiferromagnetic"}, "notes_on_the_results": {"notes": ["The conductivity would be 22% higher without four-phonon scattering, and unchanged in the relaxation-time approximation.", "Our own correction for the longest sound waves, which phono3py's mesh samples poorly, gives 14% of the conductivity.", "The grains' walls are taken to scatter every phonon. The conductivity in grains includes 0.21 W/(m K) of tunnelling, which was calculated again with the walls' scattering added to the modes' widths. The values by axis within one grain include tunnelling.", "Tunnelling isn't calculated again for the mean values without four-phonon scattering and with one isotope of each element, but is held at 0.21 W/(m K).", "By the fitted force constants, the lowest optical mode at Γ is 67 cm⁻¹, moving the atoms mostly along b, with 60% of its kinetic energy on Cu and 33% on Hf; and the lowest mode of the waves that double the cell, at the zone-boundary point q = (1, 0, 0), is 32 cm⁻¹, moving the atoms mostly along c, with 48% of its kinetic energy on Hf, 27% on S, 12% on Cu and 12% on Cr. Under 40 cm⁻¹ the fit can be off by tens of cm⁻¹, and can hide a weak instability. A mode can be low because its atoms are heavy, so these shares needn't show which atom is held most loosely.", "At 600 K its phonons are strongly damped. Heat then also shifts their frequencies, which is left out, and can change the value by a third or more.", "A separate calculation of its harmonic spectrum, by frozen waves, found no imaginary mode at its own wavevectors.", "The remaining notes are on the crystal's structure and ground state.", "The crystal lies 53 meV per atom above another structure of this formula, one from the Materials Project in space group Imma.", "Without a U, the gap in r²SCAN of a compound with moments on an open d shell can be several times too narrow."]}, "run_times": {"this_property": ["Drawing of randomly displaced supercells: 2 s on 4 vCPUs (AMD EPYC).", "r²SCAN single point, 104 runs (spin-polarised): from 10 s (42 atoms, 2×2×2 k-mesh) to 3.9 min (70 atoms, 18 k-points) on 16 vCPUs, summing to 83 min.", "PBEsol+U single point (14 atoms, 48 k-points, spin-polarised): 25 s on 4 vCPUs (Intel Xeon).", "PBEsol+U single point, 2 runs (14 atoms, spin-polarised): 24 s (144 k-points) and 34 s (192 k-points) on 16 vCPUs (Intel Xeon).", "PBEsol+U relaxation (14 atoms, 81 k-points, spin-polarised, 6 steps): 26 s on 16 vCPUs (Intel Xeon).", "PBEsol+U single point with band energies, 3 runs (14 atoms, 144 k-points, spin-polarised): from 30 s (bands at 26 k-points) to 76 s (bands at 157 k-points) on 16 vCPUs (Intel Xeon), summing to 2.4 min.", "PBEsol+U DFPT permittivity and Born charges with their ground state (14 atoms, 80 k-points, 640-point k-mesh for the density and further k-points of its own for the field's response, spin-polarised): 9.3 min on 32 vCPUs (Intel Xeon).", "phono3py and FourPhonon, phonon Boltzmann transport with three-phonon scattering and randomly sampled four-phonon processes, after a fit of force constants to given forces (7 atoms, 1,530 three-phonon q-points): 5.0 min on 16 vCPUs (Intel Xeon).", "Together these used 29 vCPU-hours."]}}